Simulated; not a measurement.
{"formula": "Ca2Au3Ge", "space_group": "Pmm2", "property": "electric field gradients and quadrupole couplings", "method": {"name": "r²SCAN", "program": "dft", "known_error": "These runs use's own PAW data, which differ from the ground state's."}, "notes": ["The gradients are for atoms at rest. Vzz is the tensor's principal value of largest size. A coupling is the size of eQVzz/h, for the isotope's tabulated quadrupole moment Q (Stone, IAEA, INDC(NDS)-0833, 2021). A site's number counts its element's sites in the structure's order.", "Spin–orbit coupling is left out, which can move the gradients at and beside Au. In our tests it moved some heavy elements' by next to nothing, and Bi's in Bi₂Se₃ by over half."], "caution": "Some of these results are doubtful; see the notes after them.", "values": {"sites": {"Ca1": {"Vzz_1e21_V_per_m2": -0.28, "asymmetry": 0.13, "isotope": "43Ca", "quadrupole_coupling_size_MHz": 0.28, "highest_NQR_line_MHz": 0.06}, "Ca2": {"Vzz_1e21_V_per_m2": -0.48, "asymmetry": 0.89, "isotope": "43Ca", "quadrupole_coupling_size_MHz": 0.473, "highest_NQR_line_MHz": 0.093}, "Au1": {"Vzz_1e21_V_per_m2": 32.2, "asymmetry": 0.17, "Vzz_axis": "along a", "isotope": "197Au", "quadrupole_coupling_size_MHz": 426, "highest_NQR_line_MHz": 214}, "Au2": {"Vzz_1e21_V_per_m2": 39.5, "asymmetry": 0.76, "Vzz_axis": "along a", "isotope": "197Au", "quadrupole_coupling_size_MHz": 523, "highest_NQR_line_MHz": 286}, "Au3": {"Vzz_1e21_V_per_m2": 32.8, "asymmetry": 0.72, "Vzz_axis": "along a", "isotope": "197Au", "quadrupole_coupling_size_MHz": 433, "highest_NQR_line_MHz": 235}, "Ge": {"Vzz_1e21_V_per_m2": 12.7, "asymmetry": 0.26, "isotope": "73Ge", "quadrupole_coupling_size_MHz": 60.2, "highest_NQR_line_MHz": 9.97}}}, "structure": {"cell": {"a": 3.629, "b": 4.602, "c": 7.923}, "sites": [["Ca", "1a", 0, 0, 0], ["Ca", "1b", 0, 0.5, 0.4776], ["Au", "1c", 0.5, 0, 0.3289], ["Au", "1c", 0.5, 0, 0.6781], ["Au", "1d", 0.5, 0.5, 0.136], ["Ge", "1d", 0.5, 0.5, 0.8116]], "relaxed_in": "r²SCAN", "starting_structure": "a calculated one from the Alexandria database"}, "ground_state": {"method": "r²SCAN", "program": "dft", "energy_above_hull_meV_per_atom": 35, "magnetic_order": "none"}, "notes_on_the_results": {"notes": ["By Löwdin's projections in the DFT code, Au1's d orbitals hold 9.73 electrons, and dxy + dx²−y² − (dxz + dyz)/2 − dz² is −0.02, with z along the axis of Vzz; Au2's d orbitals hold 9.65 electrons, and dxy + dx²−y² − (dxz + dyz)/2 − dz² is −0.08, with z along the axis of Vzz; Au3's d orbitals hold 9.68 electrons, and dxy + dx²−y² − (dxz + dyz)/2 − dz² is −0.05, with z along the axis of Vzz. These counts move charge from anions to cations, so they compare only between sites with like neighbours, and to about 0.03 electron. A positive imbalance makes Vzz more positive, but uneven p orbitals, which aren't counted, often outweigh it.", "The gradient at Au1, Au2 and Au3 is less sure than the known error says. Those of linear gold(I) were 11 to 38% too small, and those of square-planar gold(III) up to 1.9 mm/s off, most of all where the measured one is near zero.", "At Ca1, Ca2 and Ge, a coarser mesh of k-points may change the gradient by up to a quarter, or by 0.04 × 10²¹ V/m² where it is small.", "Where the asymmetry is near 1, Vzz's sign and axis say little."]}, "run_times": {"this_property": ["r²SCAN single point with electric field gradients (6 atoms, 2,912 k-points): 2.9 min on 4 vCPUs (Intel Xeon).", "r²SCAN single point with electric field gradients on a coarser k-mesh as a check (6 atoms, 1,404 k-points): 87 s on 4 vCPUs (Intel Xeon).", "r²SCAN single point (6 atoms, 660 k-points): 39 s on 4 vCPUs (AMD EPYC).", "Together these used 20 vCPU-minutes."]}}